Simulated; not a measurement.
{"formula": "Er2HfS5", "space_group": "Pnma", "property": "point defect", "of": {"defect": "Nb on Hf's site"}, "method": {"name": "HSE06 supercell at one k-point, with the atoms held where r²SCAN left them after a search in PBEsol, and corrected for its size", "program": "VASP 6.6.1, with our DFT code for the band gap and the permittivities, and pydefect 0.10.1 for the correction"}, "notes": ["Charges from +1 to −1 were calculated, in a supercell of 64 atoms whose images lie 10.5 Å apart. There, at one mean-value k-point, away from Γ, VASP relaxed eleven defect structures with PBEsol, and then, with r²SCAN, the best at each charge that the defect held. A relaxation stops, often at its first step in the second functional, once it is predicted to gain under 4 meV more in the first or 8 meV in the second, and that gain is counted. One that runs out of steps may have up to 50 meV left. The size correction (after Kumagai and Oba) uses a static permittivity of 16.8 to 19.1 by axis.", "Where Nb has a partly filled d or f shell, its levels are less sure, since its structures and spins come from semilocal functionals, and a hybrid too can misplace such a shell.", "Each charge's spin was chosen at a k-point that splits degenerate levels, and in PBEsol unless another came close there, so a higher one may be the true one. Only the nearest neighbours are listed, so longer bonds may be left out.", "The remaining notes are on the crystal's structure and ground state.", "Er is calculated as trivalent, with its 4f electrons held in the core, so their moment and levels are left out. Its PAW file is pslibrary's, regenerated with an added f projector that was set by agreement with VASP.", "The gap in r²SCAN is typically 20 to 30% too narrow, by our tests.", "The ground state's values with spin–orbit coupling are our DFT code's without it, plus the changes that VASP finds in r²SCAN, since our DFT code can't add it with our PAW files that hold 4f electrons in the core."], "values": {"host_band_gap_eV": 2.08, "stable_charges": [1, 0, -1], "transition_levels": [{"charges": "+1/0", "above_valence_band_eV": 1.14, "below_conduction_band_eV": 0.93}, {"charges": "0/-1", "above_valence_band_eV": 1.72, "below_conduction_band_eV": 0.35}]}, "structure": {"cell": {"a": 11.498, "b": 7.657, "c": 7.207}, "sites": [["Er", "8d", 0.1793, 0.003, 0.0191], ["Hf", "4c", 0.4951, 0.25, 0.0757], ["S", "4c", 0.2078, 0.25, 0.3081], ["S", "4c", 0.3193, 0.25, 0.8299], ["S", "4c", 0.497, 0.25, 0.4485], ["S", "8d", 0.0956, 0.036, 0.6598]], "relaxed_in": "r²SCAN", "starting_structure": "a calculated one from the Materials Project"}, "ground_state": {"method": "r²SCAN", "program": "our DFT code", "energy_above_hull_meV_per_atom": 25, "magnetic_order_without_4f_moments": "none"}, "notes_on_the_results": {"notes": ["VASP then ran HSE06 on four of the defect's structures and on the perfect cell, with the atoms held. Those are the states that were stable in r²SCAN or might become so, with any other spin that lay lowest in PBEsol but that neither of the two could hold, and the hybrid hasn't tested any other charge. The valence-band top is the perfect cell's highest level, moved by r²SCAN's step from its k-point to the true top, and the gap of 2.1 eV is HSE06's by our DFT code. These values leave out spin–orbit coupling, which narrows the ground state's gap by 0.05 eV. The 4f electrons of Er are held in the core, so any band edge, level or trapping that they would bring is left out.", "As the Fermi level rises through the gap, the defect's charge goes from +1 to 0, then −1. (+1/0) lies 1.14 eV above the valence-band top and 0.93 eV below the conduction-band bottom. (0/−1) lies 1.72 eV above the valence-band top and 0.35 eV below the conduction-band bottom.", "Counting from the valence-band top, the study from r²SCAN's energies, in the same gap, has (+1/0) at 1.29 eV; (0/−1) unsettled at 1.80 eV. That study's energy at a charge of 0 isn't plain r²SCAN's, whose self-interaction tends to spread a carrier. The trapped electron's energy is taken from its orbital, as calculated in the same structure without that carrier.", "At a charge of +1, it has 7 S at 2.42 to 2.66 Å, where Hf had 7 S at 2.50 to 2.69 Å. At a charge of 0, with one unpaired electron and 85% of the atoms' spin on one Nb, it has 7 S at 2.48 to 2.76 Å, where Hf had 7 S at 2.50 to 2.69 Å. At a charge of −1, with two unpaired electrons and 86% of the atoms' spin on one Nb, it has 7 S at 2.53 to 2.75 Å, where Hf had 7 S at 2.50 to 2.69 Å.", "With self-interaction taken out, the study in r²SCAN traps an electron 0.79 eV from the conduction-band bottom, at a charge of 0. Methods can differ by half an eV or more on such a carrier, even on one structure."], "on_the_method": {"known_error": "Twenty donors' levels were 0.13 eV from measured ones on average, but the eight deeper than 0.1 eV were 0.3 off and the worst 1.2."}}, "run_times": {"this_property": ["Our DFT code, r²SCAN single point (32 atoms, 18 k-points): 33 s on 4 vCPUs (Intel Xeon).", "Our DFT code, HSE06 single point (32 atoms, 18 k-points): 3.0 min on 32 vCPUs (Intel Xeon).", "Our DFT code, r²SCAN single point with band energies (32 atoms, 32 k-points, bands at 4 k-points): 16 s on 16 vCPUs (AMD EPYC).", "Our DFT code, r²SCAN DFPT Γ-point phonons, permittivity and Born charges with their ground state (32 atoms, 24 k-points, 144-point k-mesh for the field's response in a reduced basis): 31 min on 16 vCPUs (AMD EPYC).", "pydefect, finite-size charge corrections, 19 runs: 2 to 4 s each on 4 vCPUs (AMD EPYC), summing to 58 s.", "Its runs, timed or not, include those on the perfect crystal, and the semilocal search for the defect's structures."]}}